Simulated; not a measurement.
{"series": "Guests put into the same voids of amorphous W₅₀Si₂₀N₃₀, in which only the guest changes", "guest": "Cu", "host": "amorphous W₅₀Si₂₀N₃₀", "what": "One extra Cu atom, put in turn into each cell's roomiest void and the roomiest that lies 4.5 Å or more from that, and the lowest way that was found out of the place in which it comes to rest. That can be the site of a host atom, which it has pushed away. These are single hops, often uphill or with neighbours moving too, and not a path across the film.", "method": "Plane-wave PAW DFT in our DFT code, in neutral cells at the host's own lattice, with a Gaussian smearing of 0.1 eV and no vibrational terms. r²SCAN relaxed the atoms to about 0.025 eV/Å, and ran climbing-image elastic bands to 0.06, at the one k-point (¼, ¼, ¼) and without the program's default test that a top has only one unstable direction. Its energies are single points with a search for lower electronic states, on a shifted 2×2×2 mesh, with a smooth cutoff centred on 510 eV, and are extrapolated to no smearing. PBEsol and RPBE have the same structures, scaled to the host's volume in that functional, with no relaxation or search of their own, so a very low barrier can come out negative. They start from r²SCAN's state, or for a foreign guest from V to Ni afresh, with a moment on it.", "search": "The learned potential PET-MAD-S 1.6 let the guest fall, up to six times, to any lower state that it found within 2 Å or behind a barrier under 0.3 eV. It then pulled it in up to 16 directions until it rested in a well 2 Å or more away, and relaxed up to six of those paths. r²SCAN ran up to four of the lowest. From r²SCAN's start, another learned potential then made bands to up to 32 points around the guest, and r²SCAN ran up to three of the lowest. Where r²SCAN met a lower start, both searches proposed again from there, for up to six rounds in all. r²SCAN's lowest band from the last start that moves the guest 1.8 Å or more is given, with any that ends in a well preferred. In 3 of the voids a like guest's result pointed to a much lower path or site, so its path, or its whole structure with this guest in its place, was tried too, with more rounds from any lower start. ", "definitions": "The solution energy is the cell's with the guest, less the host's and that of an atom of the guest's element. Where the host relaxed to a lower state once the guest was taken out, that state is the reference (host_settled_by_eV). The barrier is the path's top over its start, and the top over the element is the sum of those two. Any settling of the glass along the path counts in its top and end. An element's reference is its crystal, relaxed in each functional: face-centred cubic Cu. A rate is (kT/h) exp(−barrier/kT), with that prefactor assumed, for a guest that is already at the start. It ignores the hop back, and so is no rate of diffusion. Neighbours lie within 0.45 Å of the sum of the two covalent radii. Charges and volumes are Bader's, and are null where the program warned of unstable basins at or beside the guest, and for Be, whose charges proved erratic. Moments are Hirshfeld's, and in a host that is otherwise no magnet a small one on the cell alone may be an artefact. atoms_near lists those within 3.6 Å of the guest, by their x, y and z from it in Å. band is at the one k-point, and gives each image's distance of the guest from its start in Å, and its energy in eV. Of the other bands, an unfinished one was usually stopped as too high, so its top is no saddle, and one to no well ends under 0.05 eV below its top. band's_warnings are the program's own codes. estimated_change_at_a_relaxed_volume_eV comes from the pressures and the bulk modulus, and isn't included in any value.", "lab_check": "This missed its check. It rests on three loose measurements of Cu's activation energy, with a mark of 25% on average. The last probably includes the energy of solution, and our mean top over the element is 58% under it. We found no value that we could use for amorphous Ta–N, Ta–Si–N, Ti–Si–N, W–N or a carbide. In 32 scored cases in metallic glasses the same barrier was on average 53% off, and too low in all. So these single hops' barriers and rates shouldn't be taken for those of long-range diffusion. No solution energy was checked.", "known_errors": "Sites differ, so in nitrides and carbides a case's mean solution energy has a standard error of about 0.24 eV (34% of its typical size), and its mean barrier one of 0.23 eV (18%). In other hosts those are 0.16 eV (26%) and 0.18 eV (16%). A missed path leaves a barrier too high, and a missed site leaves a solution energy too high and usually its barrier too low. A settling of the glass that no run exposed counts as binding, and leaves a solution energy too low. The later rounds of the search lowered the first round's top by over 0.1 eV in 161 of 791 voids. In 5% of hops the motion across the top is chiefly the host's, so the barrier of the guest's own step may differ. In 15 cases, a search twice as hard from another seed moved 90 solution energies by a mean of 0.24 eV (31% of their mean size): 22 down and 14 up by over 0.1 eV, and at worst by 2.0. It moved 88 barriers by a mean of 0.29 eV (22% of their mean size): 22 down and 24 up by over 0.1 eV, and at worst by 2.5. It moved those 15 cases' mean barriers by a mean of 0.16 eV (12% of their mean size). Going from the one k-point to the mesh moved 1309 barriers of voids and vacancies by a mean of 0.05 eV (5% of their mean size), and a 3×3×3 mesh then moved 16 voids' barriers by a mean of 0.02 eV (1% of their mean size). VASP's r²SCAN, on the same structures, differed from 23 barriers by a mean of 0.005 eV (0.5% of their mean size). The test of a top's order left 13 voids' barriers unchanged, 12 of them in metallic glasses. Three more, in trial cells of nitrides, gave no comparison, as the repeat found a lower start. No larger cell was tried.", "note": "These cells have only 0.4 to 0.9 N beside each Si, against 2.2 to 3.2 in our W–Si–N glasses with more N. So fast a quench may leave too few Si–N bonds, and the effect on these values is untested.", "the_host": {"cells": "3 periodic cells with no surface, chosen from four or five for a low energy and no strong Bragg peak, though so small a cell can be partly ordered or demixed. Learned potentials quenched them from the melt (NEP89, under 1 GPa, at about 8 and 30 K/ps; PET-MAD-S 1.6 at about 200 K/ps), with springs to keep hot anions from pairing. The learned PET-MAD-S 1.6 annealed each briefly and kept whichever of 340 or more local disturbances, swaps of unlike atoms among them, lowered it, and r²SCAN relaxed it to about zero stress. Such a glass can still settle further, and a deposited film can be more porous, less pure or crystalline.", "atoms_in_a_cell": {"N": 33, "Si": 22, "W": 55}, "in_r²SCAN_without_spin": {"density_g_cm3": 13.04, "one_cell's_rough_bulk_modulus_GPa": 250, "states_at_the_Fermi_level_per_eV_and_atom": 0.35, "mean_Bader_charges_e": {"N": -1.6, "Si": 0.22, "W": 0.87}}}, "over_the_voids": {"solution_energy_eV": {"count": 6, "mean": {"r²SCAN": 0.46, "PBEsol": 0.34}, "r²SCAN's_range": [-0.13], "r²SCAN's_standard_error": 0.13, "methods'_agreement_beyond_0.05_eV": {"on_each_member's_sign": {"agree": 6, "disagree": 0}, "on_each_pair's_order": {"agree": 9, "disagree": 6}}}, "barrier_eV": {"count": 6, "mean": {"r²SCAN": 1.13, "PBEsol": 1.12, "RPBE": 1.03}, "r²SCAN's_range": [0.46], "r²SCAN's_standard_error": 0.17, "methods'_agreement_beyond_0.05_eV": {"on_each_member's_sign": {"agree": 6, "disagree": 0}, "on_each_pair's_order": {"agree": 13, "disagree": 0, "too_close_to_tell": 2}}}, "top_over_the_element_eV": {"count": 6, "mean": {"r²SCAN": 1.59, "PBEsol": 1.47, "RPBE": 1.55}, "r²SCAN's_range": [0.69], "r²SCAN's_standard_error": 0.27, "methods'_agreement_beyond_0.05_eV": {"on_each_member's_sign": {"agree": 6, "disagree": 0}, "on_each_pair's_order": {"agree": 13, "disagree": 0, "too_close_to_tell": 2}}}}, "voids": [{"cell": 1, "solution_energy_eV": {"r²SCAN": 0.58, "PBEsol": 0.43, "RPBE": 0.61}, "barrier_eV": {"r²SCAN": 1.39, "PBEsol": 1.46, "RPBE": 1.24}, "top_over_the_element_eV": {"r²SCAN": 1.97, "PBEsol": 1.9, "RPBE": 1.85}, "end_over_start_eV": {"r²SCAN": 1.28, "PBEsol": 1.32, "RPBE": 1.18}, "log10_of_the_hop's_rate_per_s": {"100 °C": {"r²SCAN": -5.8, "PBEsol": -6.9, "RPBE": -3.8, "spread": 3.1}, "400 °C": {"r²SCAN": 2.8, "PBEsol": 2.2, "RPBE": 3.9, "spread": 1.7}}, "in_r²SCAN": {"start's_distance_from_the_void_Å": 0.2, "at_the_start": {"neighbours": {"N": {"count": 2, "shortest_Å": 2.22, "mean_Å": 2.25}, "Si": {"count": 3, "shortest_Å": 2.4, "mean_Å": 2.5}, "W": {"count": 8, "shortest_Å": 2.54, "mean_Å": 2.93}}, "charge_e": 0.09, "volume_Å³": 10.8, "moment_μB": 0.0, "atoms_near": "N 0.31 -0.84 2.02; N 0.22 -2.20 -0.57; Si 0.07 2.16 1.03; Si -2.34 0.52 0.60; W -1.76 0.28 -1.82; Si 0.81 1.22 -2.19; N 2.58 -0.59 0.19; W 2.27 1.36 -0.23; W -1.77 -2.07 -0.01; W 1.47 -2.19 1.01; W 1.65 0.59 2.45; W -0.01 -1.84 -2.54; W -1.38 -0.31 2.94; W 2.46 -1.24 -1.81"}, "host_atoms_displaced_over_1_Å_at_the_start": {}, "rise_in_the_cell's_pressure_on_insertion_GPa": 1.4, "estimated_change_at_a_relaxed_volume_eV": {"solution_energy": -0.03, "barrier": -0.09}, "at_the_top": {"neighbours": {"Si": {"count": 3, "shortest_Å": 2.22, "mean_Å": 2.35}, "W": {"count": 7, "shortest_Å": 2.42, "mean_Å": 2.83}}, "charge_e": -0.37, "volume_Å³": 12.5, "moment_μB": 0.0}, "moving_most_across_the_top": "W, 5.5 Å from the guest", "at_the_end": {"neighbours": {"Si": {"count": 2, "shortest_Å": 2.26, "mean_Å": 2.33}, "W": {"count": 7, "shortest_Å": 2.44, "mean_Å": 2.71}}, "charge_e": -0.45, "volume_Å³": 12.5, "moment_μB": 0.0}, "jump_Å": 2.34, "neighbours_left_behind": 10, "other_atoms_that_moved_over_1_Å": [], "band": [[0.0, 0.0], [0.4, 0.19], [1.1, 0.35], [1.5, 0.25], [1.5, 0.38], [1.6, 0.82], [1.8, 1.29], [1.9, 1.24], [2.3, 1.21]], "other_bands'_tops_eV": ["1.29", "1.44 (unfinished)", "1.85 (unfinished)", "2.55 (unfinished)"], "moved_with_spin": false, "rise_in_the_cell's_pressure_from_start_to_top_GPa": 1.34}}, {"cell": 1, "doubts": ["Some of these results are doubtful; see the notes after them."], "solution_energy_eV": {"r²SCAN": 0.48, "PBEsol": 0.47, "RPBE": 0.7}, "barrier_eV": {"PBEsol": 1.05, "RPBE": 1.08}, "top_over_the_element_eV": {"r²SCAN": 1.77, "PBEsol": 1.52, "RPBE": 1.77}, "end_over_start_eV": {"r²SCAN": 1.13, "PBEsol": 0.86, "RPBE": 0.85}, "log10_of_the_hop's_rate_per_s": {"100 °C": {"r²SCAN": -4.6, "PBEsol": -1.3, "RPBE": -1.7, "spread": 3.3}, "400 °C": {"r²SCAN": 3.5, "PBEsol": 5.3, "RPBE": 5.1, "spread": 1.8}}, "host_settled_by_eV": {"r²SCAN": 1.08}, "in_r²SCAN": {"start's_distance_from_the_void_Å": 0.4, "at_the_start": {"neighbours": {"N": {"count": 3, "shortest_Å": 1.95, "mean_Å": 2.14}, "Si": {"count": 3, "shortest_Å": 2.33, "mean_Å": 2.54}, "W": {"count": 4, "shortest_Å": 2.47, "mean_Å": 2.75}}, "charge_e": 0.3, "volume_Å³": 10.5, "moment_μB": 0.0}, "host_atoms_displaced_over_1_Å_at_the_start": {"W": 1}, "rise_in_the_cell's_pressure_on_insertion_GPa": 1.27, "estimated_change_at_a_relaxed_volume_eV": {"solution_energy": 0.0, "barrier": -0.01}, "at_the_top": {"neighbours": {"N": {"count": 2, "shortest_Å": 1.97, "mean_Å": 1.99}, "Si": {"count": 1, "shortest_Å": 2.22, "mean_Å": 2.22}, "W": {"count": 6, "shortest_Å": 2.48, "mean_Å": 2.71}}, "charge_e": 0.04, "volume_Å³": 11.7, "moment_μB": 0.0}, "moving_most_across_the_top": "Si, 2.2 Å from the guest", "at_the_end": {"neighbours": {"N": {"count": 2, "shortest_Å": 2.13, "mean_Å": 2.21}, "Si": {"count": 1, "shortest_Å": 2.26, "mean_Å": 2.26}, "W": {"count": 7, "shortest_Å": 2.54, "mean_Å": 2.77}}, "charge_e": -0.02, "volume_Å³": 12.2, "moment_μB": 0.0}, "jump_Å": 2.05, "neighbours_left_behind": 4, "other_atoms_that_moved_over_1_Å": ["Si 1.0"], "band": [[0.0, 0.0], [0.4, 0.22], [1.0, 0.71], [1.5, 0.95], [1.8], [1.9, 1.09], [2.0, 1.01]], "other_bands'_tops_eV": ["1.15", "1.51", "1.54", "1.63 (unfinished)", "2.01 (unfinished)"], "proposed_paths_that_gave_no_band": 1, "moved_with_spin": false, "rise_in_the_cell's_pressure_from_start_to_top_GPa": 0.19}, "notes_on_the_results": {"doubts": ["The host settled by 1.1 eV around this guest, so its cell is no longer quite the one that other guests met."]}}, {"cell": 2, "doubts": ["Some of these results are doubtful; see the notes after them."], "solution_energy_eV": {"r²SCAN": -0.13, "PBEsol": -0.39, "RPBE": -0.06}, "end_over_start_eV": {"r²SCAN": 0.74, "PBEsol": 0.78, "RPBE": 0.76}, "log10_of_the_hop's_rate_per_s": {"100 °C": {"r²SCAN": 1.8, "PBEsol": 1.8, "RPBE": 1.8, "spread": 0.0}, "400 °C": {"r²SCAN": 7.0, "PBEsol": 7.0, "RPBE": 7.0, "spread": 0.0}}, "in_r²SCAN": {"start's_distance_from_the_void_Å": 0.4, "at_the_start": {"neighbours": {"Si": {"count": 2, "shortest_Å": 2.34, "mean_Å": 2.37}, "W": {"count": 6, "shortest_Å": 2.57, "mean_Å": 2.7}}, "charge_e": -0.32, "volume_Å³": 13.0, "moment_μB": 0.0}, "host_atoms_displaced_over_1_Å_at_the_start": {}, "rise_in_the_cell's_pressure_on_insertion_GPa": 0.27, "estimated_change_at_a_relaxed_volume_eV": {"solution_energy": 0.0, "barrier": -0.01}, "at_the_top": {"neighbours": {"N": {"count": 2, "shortest_Å": 2.19, "mean_Å": 2.25}, "Si": {"count": 3, "shortest_Å": 2.26, "mean_Å": 2.45}, "W": {"count": 7, "shortest_Å": 2.73, "mean_Å": 2.81}}, "charge_e": -0.08, "volume_Å³": 11.3, "moment_μB": 0.0}, "moving_most_across_the_top": "Si, 2.3 Å from the guest", "at_the_end": {"neighbours": {"N": {"count": 2, "shortest_Å": 2.14, "mean_Å": 2.22}, "Si": {"count": 2, "shortest_Å": 2.33, "mean_Å": 2.34}, "W": {"count": 7, "shortest_Å": 2.73, "mean_Å": 2.82}}, "charge_e": 0.03, "volume_Å³": 11.5, "moment_μB": 0.0}, "jump_Å": 2.23, "neighbours_left_behind": 4, "other_atoms_that_moved_over_1_Å": ["Si 2.0"], "band": [[0.0, 0.0], [0.7, 0.1], [1.3, 0.19], [1.9, 0.3], [2.1, 0.6], [2.2], [2.2, 0.89]], "other_bands'_tops_eV": ["1.44", "1.48", "1.48", "1.48 (unfinished)", "1.70 (unfinished)"], "proposed_paths_that_gave_no_band": 2, "moved_with_spin": false, "rise_in_the_cell's_pressure_from_start_to_top_GPa": 0.39}, "notes_on_the_results": {"doubts": ["The motion across the top is chiefly that of other atoms, so the barrier of the hopping atom's own step may differ."]}}, {"cell": 2, "took_the_site_of_a_host_atom": "W", "solution_energy_eV": {"r²SCAN": 0.36, "PBEsol": 0.54, "RPBE": 0.43}, "barrier_eV": {"r²SCAN": 0.46, "PBEsol": 0.38, "RPBE": 0.3}, "top_over_the_element_eV": {"r²SCAN": 0.82, "PBEsol": 0.92, "RPBE": 0.73}, "end_over_start_eV": {"r²SCAN": 0.17, "PBEsol": 0.07, "RPBE": 0.01}, "log10_of_the_hop's_rate_per_s": {"100 °C": {"r²SCAN": 6.7, "PBEsol": 7.7, "RPBE": 8.9, "spread": 2.2}, "400 °C": {"r²SCAN": 9.7, "PBEsol": 10.3, "RPBE": 10.9, "spread": 1.2}}, "in_r²SCAN": {"start's_distance_from_the_void_Å": 2.7, "at_the_start": {"neighbours": {"N": {"count": 2, "shortest_Å": 1.98, "mean_Å": 2.06}, "Si": {"count": 1, "shortest_Å": 2.58, "mean_Å": 2.58}, "W": {"count": 6, "shortest_Å": 2.64, "mean_Å": 2.87}}, "charge_e": 0.39, "volume_Å³": 11.8, "moment_μB": 0.0, "atoms_near": "N 1.84 0.49 0.51; N -0.05 0.88 -1.95; N -1.38 2.07 0.35; Si -2.38 -0.99 -0.21; W -0.89 -0.98 -2.28; N -0.25 0.85 2.49; W -0.41 -2.74 -0.24; W -2.11 0.58 1.80; W 2.58 -1.24 0.14; W 1.74 -0.07 2.48; W -1.96 1.69 -1.63; W 1.61 0.86 -2.90; N 1.67 -3.09 -0.11"}, "host_atoms_displaced_over_1_Å_at_the_start": {"N": 1, "Si": 2, "W": 2}, "rise_in_the_cell's_pressure_on_insertion_GPa": 1.54, "estimated_change_at_a_relaxed_volume_eV": {"solution_energy": -0.05, "barrier": -0.01}, "at_the_top": {"neighbours": {"N": {"count": 2, "shortest_Å": 2.13, "mean_Å": 2.29}, "Si": {"count": 1, "shortest_Å": 2.54, "mean_Å": 2.54}, "W": {"count": 7, "shortest_Å": 2.5, "mean_Å": 2.88}}, "charge_e": 0.15, "volume_Å³": 12.5, "moment_μB": 0.0, "atoms_near": "N -0.11 1.54 1.47; N 2.07 1.24 -0.43; W -0.32 -2.14 -1.25; Si -2.27 -0.20 -1.12; W 1.98 0.71 1.56; W -2.04 1.40 0.90; W 2.67 -0.50 -0.85; Si -0.83 -2.66 1.30; W 1.68 -2.35 1.07; N 1.79 -2.40 -1.07; N -1.34 2.87 -0.58; W -0.75 -0.22 -3.14; Si 0.82 -1.04 2.96; W -2.81 -1.23 1.11; N 0.04 1.62 -2.85; W -0.58 0.83 3.35"}, "moving_most_across_the_top": "the guest", "at_the_end": {"neighbours": {"N": {"count": 1, "shortest_Å": 2.24, "mean_Å": 2.24}, "Si": {"count": 3, "shortest_Å": 2.34, "mean_Å": 2.56}, "W": {"count": 6, "shortest_Å": 2.62, "mean_Å": 2.69}}, "charge_e": -0.14, "volume_Å³": 12.4, "moment_μB": 0.0}, "jump_Å": 2.26, "neighbours_left_behind": 5, "other_atoms_that_moved_over_1_Å": [], "band": [[0.0, 0.0], [0.4, 0.11], [0.8, 0.32], [1.2, 0.4], [1.6, 0.34], [1.9, 0.2], [2.3, 0.13]], "other_bands'_tops_eV": ["0.40", "0.59", "0.74", "2.61 (unfinished)"], "moved_with_spin": false, "rise_in_the_cell's_pressure_from_start_to_top_GPa": 0.15}}, {"cell": 3, "solution_energy_eV": {"r²SCAN": 0.68, "PBEsol": 0.37, "RPBE": 0.55}, "barrier_eV": {"PBEsol": 1.68}, "top_over_the_element_eV": {"PBEsol": 2.05}, "end_over_start_eV": {"PBEsol": 1.33, "RPBE": 1.31}, "log10_of_the_hop's_rate_per_s": {"100 °C": {"r²SCAN": -7.8, "PBEsol": -9.9, "RPBE": -7.8, "spread": 2.1}, "400 °C": {"r²SCAN": 1.7, "PBEsol": 0.5, "RPBE": 1.7, "spread": 1.2}}, "in_r²SCAN": {"start's_distance_from_the_void_Å": 1.2, "at_the_start": {"neighbours": {"N": {"count": 1, "shortest_Å": 1.98, "mean_Å": 1.98}, "Si": {"count": 1, "shortest_Å": 2.48, "mean_Å": 2.48}, "W": {"count": 6, "shortest_Å": 2.58, "mean_Å": 2.8}}, "charge_e": 0.1, "volume_Å³": 12.0, "moment_μB": 0.0}, "host_atoms_displaced_over_1_Å_at_the_start": {"N": 2, "W": 1}, "rise_in_the_cell's_pressure_on_insertion_GPa": 1.51, "estimated_change_at_a_relaxed_volume_eV": {"solution_energy": -0.05, "barrier": -0.08}, "at_the_top": {"neighbours": {"N": {"count": 2, "shortest_Å": 2.06, "mean_Å": 2.07}, "Si": {"count": 1, "shortest_Å": 2.56, "mean_Å": 2.56}, "W": {"count": 5, "shortest_Å": 2.39, "mean_Å": 2.53}}, "charge_e": -0.09, "volume_Å³": 12.6, "moment_μB": 0.0}, "moving_most_across_the_top": "the guest", "at_the_end": {"neighbours": {"N": {"count": 1, "shortest_Å": 1.97, "mean_Å": 1.97}, "Si": {"count": 1, "shortest_Å": 2.27, "mean_Å": 2.27}, "W": {"count": 8, "shortest_Å": 2.43, "mean_Å": 2.79}}, "charge_e": -0.01, "volume_Å³": 10.8, "moment_μB": 0.0}, "jump_Å": 3.24, "neighbours_left_behind": 5, "other_atoms_that_moved_over_1_Å": [], "band": [[0.0, 0.0], [0.4, 0.39], [0.9, 1.06], [1.5, 1.45], [2.0, 1.53], [2.7, 1.46], [3.2, 1.33]], "other_bands'_tops_eV": ["1.53", "1.61", "1.89 (unfinished)", "1.89 (unfinished)"], "moved_with_spin": false, "rise_in_the_cell's_pressure_from_start_to_top_GPa": 1.04}}, {"cell": 3, "solution_energy_eV": {"PBEsol": 0.64, "RPBE": 0.89}, "barrier_eV": {"PBEsol": 1.35, "RPBE": 1.22}, "top_over_the_element_eV": {"PBEsol": 1.98, "RPBE": 2.11}, "end_over_start_eV": {"PBEsol": 0.61, "RPBE": 0.5}, "log10_of_the_hop's_rate_per_s": {"100 °C": {"r²SCAN": -4.5, "PBEsol": -5.3, "RPBE": -3.6, "spread": 1.7}, "400 °C": {"r²SCAN": 3.5, "PBEsol": 3.1, "RPBE": 4.0, "spread": 0.9}}, "in_r²SCAN": {"start's_distance_from_the_void_Å": 0.2, "at_the_start": {"neighbours": {"N": {"count": 2, "shortest_Å": 2.14, "mean_Å": 2.27}, "Si": {"count": 2, "shortest_Å": 2.2, "mean_Å": 2.46}, "W": {"count": 7, "shortest_Å": 2.47, "mean_Å": 2.67}}, "charge_e": -0.31, "volume_Å³": 11.3, "moment_μB": 0.0}, "host_atoms_displaced_over_1_Å_at_the_start": {}, "rise_in_the_cell's_pressure_on_insertion_GPa": 1.43, "estimated_change_at_a_relaxed_volume_eV": {"solution_energy": -0.05, "barrier": -0.03}, "at_the_top": {"neighbours": {"N": {"count": 1, "shortest_Å": 2.3, "mean_Å": 2.3}, "Si": {"count": 2, "shortest_Å": 2.11, "mean_Å": 2.35}, "W": {"count": 8, "shortest_Å": 2.43, "mean_Å": 2.84}}, "charge_e": -0.3, "volume_Å³": 11.7, "moment_μB": 0.0}, "moving_most_across_the_top": "Si, 2.1 Å from the guest", "at_the_end": {"neighbours": {"Si": {"count": 1, "shortest_Å": 2.13, "mean_Å": 2.13}, "W": {"count": 9, "shortest_Å": 2.45, "mean_Å": 2.76}}, "charge_e": -0.57, "volume_Å³": 12.6, "moment_μB": 0.0}, "jump_Å": 2.13, "neighbours_left_behind": 7, "other_atoms_that_moved_over_1_Å": ["Si 1.8"], "band": [[0.0, 0.0], [0.3, 0.36], [0.6, 1.05], [0.9, 1.33], [1.1, 1.22], [1.4, 1.17], [1.8, 0.87], [2.1, 0.52]], "other_bands'_tops_eV": ["1.33", "2.01 (unfinished)", "2.15 (unfinished)", "2.67 (unfinished)", "3.11 (unfinished)"], "moved_with_spin": false, "rise_in_the_cell's_pressure_from_start_to_top_GPa": 0.47}}], "run_times": ["a search for paths on the learned potential PET-MAD-S 1.6 (111 atoms): 2,133 s on 16 vCPUs (Intel Xeon).", "r²SCAN relaxations and elastic bands in our DFT code, for a guest in a void, 6 runs (111 atoms): 881 to 2,548 s each on 16 vCPUs (AMD EPYC).", "searches for saddles and their ends with a learned potential, and not DFT, 11 runs (111 atoms): 25 to 113 s each on one shared H100.", "r²SCAN relaxations and elastic bands in our DFT code, for a guest in a void, 8 runs (111 atoms): 55 to 151 s each on one H200.", "searches for lower electronic states, and single points in r²SCAN, PBEsol and RPBE, in our DFT code, 8 runs (110 to 111 atoms): 29 to 104 s each on one H200.", "a search for paths on the learned potential PET-MAD-S 1.6, 3 runs (111 atoms): 1,910 to 2,801 s each on 4 vCPUs (AMD EPYC, AMD EPYC 9755).", "r²SCAN relaxations and elastic bands in our DFT code, for a guest in a void, 10 runs (111 atoms): 15 to 124 s each on one H100.", "searches for lower electronic states, and single points in r²SCAN, PBEsol and RPBE, in our DFT code, 2 runs (111 atoms): 83 to 88 s each on one H100.", "r²SCAN relaxation of an element's crystal in our DFT code (1 atoms): 9 s on 8 vCPUs (AMD EPYC).", "PBEsol relaxation of an element's crystal in our DFT code (1 atoms): 7 s on 8 vCPUs (AMD EPYC).", "RPBE relaxation of an element's crystal in our DFT code (1 atoms): 8 s on 8 vCPUs (AMD EPYC)."]}